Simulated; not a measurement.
{"formula": "Mg14ZnSb", "space_group": "Amm2", "property": "orbital make-up of the electronic states", "method": {"name": "r²SCAN, with Löwdin's projections of the states", "program": "our DFT code", "known_error": "In our tests on 61 crystals, our DFT code and VASP agreed within 0.05 eV on a centre and 1 point on a share nine times in ten, but another choice of orbitals often changes a share by 10 to 60% of itself, and typically moves a centre by 0.1 eV, or by 0.3 for an early metal's d and 0.7 for a metal's p."}, "notes": ["Our DFT code projects the states on free atoms' orbitals, made orthogonal by Löwdin's method, and our own script averages over energy, so counts and shares are approximate.", "A shell's centre is the mean energy of the middle 80% of its filled states, over all its element's atoms, and its marks are the means around their 10% and 90% points. Its count includes its share of the bonds, so a formally empty shell has one too.", "In our tests against measurement (in arXiv:1505.05245 and arXiv:2007.11150), r²SCAN put the d states of Zn and Cd 1.6 to 3.2 eV too high.", "Energies are from the Fermi level, and states are counted down to −17 eV. A shell may have gaps between its marks, so its centre is a mean and needn't be a level. Weight in a distant band can pull a mark far out, and the centre too.", "Densities of states are of both spins, and are converged to about 5%, except beside narrow peaks and in dips. Those at the Fermi level are averaged over about 0.1 eV, so beside a steep edge they take in its tail.", "These states are calculated without spin–orbit coupling, which would split Sb 5p."], "caution": "Some of these results are doubtful; see the notes after them.", "values": {"filled_shells": {"Zn 3d": {"electrons_per_atom": 10.0, "centre_eV": -7.41, "lower_mark_eV": -7.4, "upper_mark_eV": -7.4}, "Sb 5s": {"electrons_per_atom": 1.9, "centre_eV": -9.77, "lower_mark_eV": -10.5, "upper_mark_eV": -4.3}, "Sb 5p": {"electrons_per_atom": 4.7, "centre_eV": -3.44, "lower_mark_eV": -5.8, "upper_mark_eV": -1.0}}, "states_at_the_fermi_level_per_eV_per_atom": 0.36, "mean_states_per_eV_per_atom_in_ranges_from_the_fermi_level": {"−1.5 to 0 eV": 0.36, "−0.3 to 0 eV": 0.38, "0 to 0.3 eV": 0.33, "0 to 1.5 eV": 0.41}, "shares_at_the_fermi_level_percent": {"Sb 5p": 6, "the rest": 93}, "states_at_the_fermi_level_per_eV_per_atom_of_its_element": {"Zn 3d": 0.005, "Sb 5s": 0.019, "Sb 5p": 0.35}}, "structure": {"cell": {"a": 10.167, "b": 6.425, "c": 10.82}, "sites": [["Mg", "2a", 0, 0, 0], ["Mg", "2a", 0, 0, 0.4994], ["Mg", "4c", 0.2477, 0, 0.6716], ["Mg", "4c", 0.2535, 0, 0.17], ["Mg", "4d", 0, 0.2496, 0.2521], ["Mg", "4e", 0.5, 0.25, 0.7478], ["Mg", "8f", 0.2588, 0.2439, 0.9218], ["Zn", "2b", 0.5, 0, 0.0064], ["Sb", "2b", 0.5, 0, 0.5023]], "relaxed_in": "r²SCAN", "starting_structure": "a calculated one from the Alexandria database"}, "ground_state": {"method": "r²SCAN", "program": "our DFT code", "energy_above_hull_meV_per_atom": 75, "magnetic_order": "none"}, "notes_on_the_results": {"notes": ["Within 1.5 eV of the Fermi level the density of states, per eV and atom and averaged over about 0.1 eV, is highest (0.47) at +0.75 eV. Within 1.5 eV of the Fermi level it is lowest (0.32) at −0.90 eV.", "The rest of the states lies in shells that aren't named, such as most elements' outer s, or in no orbital, as between the atoms. At the Fermi level it is so large that the named shells are a poor description. Most metals' empty p shells aren't projected on, so their neighbours' counts and shares take in part of that weight.", "The remaining notes are on the crystal's structure and ground state.", "Another structure of this formula, one from the Materials Project in space group P-6m2, lies 8 meV per atom below the crystal."]}, "run_times": {"this_property": ["Our DFT code, r²SCAN single point with density of states (16 atoms, 196 k-points, 1,008-point k-mesh for the density of states): 2.1 min on 16 vCPUs (Intel Xeon)."]}}